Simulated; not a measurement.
{"material": "monolayer PtTe₂ on Ag(110)", "family": "contacts to monolayer semiconductors", "design": {"channel": "1T-PtTe2", "contact": "Ag", "face": "(110)"}, "system": "monolayer PtTe₂ on Ag(110)", "channel": "PtTe₂", "contact": "Ag", "contact_structure": "fcc", "contact_face": "(110)", "method": "One unstrained sheet on a slab of the contact, relaxed in r²SCAN+rVV10 by our DFT code, with 0.1 eV of Gaussian smearing, from a structure that the learned potential PET-MAD had chosen and relaxed. The Fermi level and the electrostatic potential are from r²SCAN+rVV10 single points in our DFT code. The work of separation is from r²SCAN+rVV10 single points on the whole and its two parts, in our DFT code. The free sheet's HSE06 band edges, from our DFT code, with corrections for spin–orbit coupling and the k-mesh from r²SCAN+rVV10 in VASP 6.6.1 (our patched build), are placed by the electrostatic potential at the sheet's innermost atoms. The values are the cells' weighted mean. The sheet can shift the work function even of this contact's underside, so that is taken from a single point on each bare slab, with the contact's atoms left in place, in r²SCAN+rVV10 in our DFT code. The change in the vacuum level is counted from that bare underside too, so it includes any change that the sheet makes by moving the contact's top atoms.", "check_against_measurements": {"summary": "Against published spectra of 18 monolayers on clean conductors (such as those of Bruix et al.), hole barriers were 0.20 eV off (root mean square, and 0.64 at worst), and the change from one channel to another 0.13 eV off, while three monolayer transistors' electron barriers (Xing et al. and Liu et al.) were 0.16 to 0.63 eV under the calculated ones. The change from one contact to another is much less sure: in those spectra it was 0.23 eV off, no better than predicting no change (0.20), and in devices, mostly of thicker flakes that were calculated as one sheet, it was 0.34 eV off against 0.42, a gain that rests on one laboratory's series, with only 5 of 14 large calculated changes measured at half their size or more. One more measured contact gave no result, as its relaxation didn't settle. A later comparison, with one spectrum each of MoSSe, WSSe, PtTe₂, phosphorene, arsenene and PbI₂ (such as that of Sakano et al.), was worse: their hole barriers were 0.38 eV off (0.73 for phosphorene), and a change of channel 0.41 eV, against 0.73 for predicting none. Beyond those, only the dichalcogenides of Mo and W, PtSe₂, InSe and GaSe were compared. The other properties, the metallic compounds and most of the other contacts weren't.", "properties": {"electron barrier": {"bar": "missed, with an error of 0.23 eV in a change of contact in spectra, against 0.20 for predicting no change, though it met the bar in devices and, over all the spectra, for a change of channel", "least_change_taken_as_resolved": "0.45 eV"}, "hole barrier": {"bar": "missed, with an error of 0.23 eV in a change of contact in spectra, against 0.20 for predicting no change, though it met the bar in devices and, over all the spectra, for a change of channel", "least_change_taken_as_resolved": "0.45 eV"}}, "failed": {"a barrier's change between two contacts, against spectra": "an error in a change of 0.23 eV, against a bar of 0.40 and 0.20 for predicting no change, though it beat that against devices"}}, "limits": "This is an ideal, clean and static contact to an undoped sheet, unlike a metal that is evaporated straight onto one. The free sheet's edges are moved rigidly, which leaves out the contact's screening of the gap and the mixing of their states. Barriers read from transistors can be far lower. Only pure Fe, Co and Ni have spin, and no charge density wave is looked for, though a contact's free top layer can relax into one. A thin slab's work function and the change in its vacuum level swing with its thickness, and the sheet can settle differently on each slab. Here the two slabs' changes are 0.20 eV apart (4.7% of the work function).", "caution": "Some of these results are doubtful; see the notes after them.", "definitions": "The electron barrier is the sheet's conduction edge less the Fermi level, and the hole barrier the Fermi level less its valence edge. The spacing is between the two facing planes of atoms. The work of separation parts the two without letting either relax.", "free_sheet": {"structure": "1T", "lattice_A": [3.959, 3.959], "ionisation_energy_eV": 4.578, "electron_affinity_eV": 3.926}, "values": {"electron_barrier_eV": null, "hole_barrier_eV": null, "work_function_of_slab_underside_eV": 4.179, "vacuum_level_change_on_adding_sheet_eV": 0.314, "rigid_work_of_separation_J_per_m2": 0.961, "spacing_between_outer_planes_A": 2.502}, "cells": [{"contact_thickness": "6 planes", "contact_strains": [0.0194, -0.0289], "area_A2": 81.43, "weight": 0.5, "values": {"electron_barrier_eV": null, "hole_barrier_eV": null, "work_function_of_slab_underside_eV": 4.216, "vacuum_level_change_on_adding_sheet_eV": 0.215, "rigid_work_of_separation_J_per_m2": 1.0, "spacing_between_outer_planes_A": 2.484}, "largest_force_eV_per_A": 0.008, "structure_from_learned_potential": {"cell_A": [[3.959, 0.0, 0.0], [0.0, 20.569, 0.0], [0.0, 0.0, 26.743]], "symbols": ["Te", "Pt", "Te", "Te", "Pt", "Te", "Te", "Pt", "Te", "Te", "Pt", "Te", "Te", "Pt", "Te", "Te", "Pt", "Te", "Ag", "Ag", "Ag", "Ag", "Ag", "Ag", "Ag", "Ag", "Ag", "Ag", "Ag", "Ag", "Ag", "Ag", "Ag", "Ag", "Ag", "Ag", "Ag", "Ag", "Ag", "Ag", "Ag", "Ag", "Ag", "Ag", "Ag", "Ag", "Ag", "Ag", "Ag", "Ag", "Ag", "Ag", "Ag", "Ag", "Ag", "Ag", "Ag", "Ag", "Ag", "Ag"], "positions_A": [[2.674, 8.069, 19.743], [2.671, 10.35, 18.278], [4.631, 9.193, 16.882], [4.648, 11.521, 19.684], [4.663, 13.761, 18.187], [6.67, 12.58, 16.754], [2.686, 14.92, 19.602], [2.695, 17.182, 18.132], [4.657, 16.035, 16.707], [4.672, 18.328, 19.56], [4.646, 20.619, 18.145], [6.646, 19.479, 16.674], [2.667, 21.73, 19.614], [2.684, 24.069, 18.254], [4.65, 22.959, 16.823], [4.661, 25.192, 19.713], [4.652, 27.496, 18.302], [6.654, 26.363, 16.845], [-0.004, -0.004, 14.304], [0.002, 2.925, 14.233], [-0.003, 5.86, 14.303], [0.004, 8.819, 14.244], [-0.001, 11.765, 14.289], [-0.009, 14.694, 14.283], [-0.004, 17.647, 14.324], [1.975, 19.094, 12.855], [1.982, 1.45, 12.844], [1.978, 4.41, 12.848], [1.981, 7.335, 12.859], [1.979, 10.294, 12.847], [1.977, 13.233, 12.848], [1.979, 16.173, 12.851], [0.0, 17.631, 11.366], [0.0, 0.0, 11.366], [0.0, 2.938, 11.366], [0.0, 5.877, 11.366], [0.0, 8.816, 11.366], [0.0, 11.754, 11.366], [0.0, 14.692, 11.366], [1.979, 16.162, 9.887], [1.979, 19.1, 9.887], [1.979, 1.469, 9.887], [1.979, 4.408, 9.887], [1.979, 7.346, 9.887], [1.979, 10.285, 9.887], [1.979, 13.223, 9.887], [0.0, 14.692, 8.374], [0.0, 17.631, 8.374], [0.0, 0.0, 8.374], [0.0, 2.938, 8.374], [0.0, 5.877, 8.374], [0.0, 8.816, 8.374], [0.0, 11.754, 8.374], [1.979, 13.223, 7.0], [1.979, 16.162, 7.0], [1.979, 19.1, 7.0], [1.979, 1.469, 7.0], [1.979, 4.408, 7.0], [1.979, 7.346, 7.0], [1.979, 10.285, 7.0]]}, "structure_after_dft": {"cell_A": [[3.959, 0.0, 0.0], [0.0, 20.569, 0.0], [0.0, 0.0, 26.743]], "symbols": ["Te", "Pt", "Te", "Te", "Pt", "Te", "Te", "Pt", "Te", "Te", "Pt", "Te", "Te", "Pt", "Te", "Te", "Pt", "Te", "Ag", "Ag", "Ag", "Ag", "Ag", "Ag", "Ag", "Ag", "Ag", "Ag", "Ag", "Ag", "Ag", "Ag", "Ag", "Ag", "Ag", "Ag", "Ag", "Ag", "Ag", "Ag", "Ag", "Ag", "Ag", "Ag", "Ag", "Ag", "Ag", "Ag", "Ag", "Ag", "Ag", "Ag", "Ag", "Ag", "Ag", "Ag", "Ag", "Ag", "Ag", "Ag"], "positions_A": [[2.686, 8.066, 19.645], [2.694, 10.343, 18.188], [4.655, 9.182, 16.815], [4.673, 11.521, 19.568], [4.664, 13.762, 18.087], [6.673, 12.575, 16.673], [2.685, 14.918, 19.483], [2.71, 17.181, 18.043], [4.669, 16.049, 16.621], [4.687, 18.32, 19.458], [4.657, 20.615, 18.077], [6.66, 19.486, 16.608], [2.672, 21.714, 19.536], [2.698, 24.052, 18.191], [4.66, 22.954, 16.77], [4.677, 25.182, 19.626], [4.668, 27.486, 18.228], [6.673, 26.344, 16.795], [-0.005, 0.003, 14.248], [0.004, 2.937, 14.185], [-0.008, 5.858, 14.251], [-0.005, 8.812, 14.192], [0.009, 11.749, 14.244], [-0.023, 14.688, 14.226], [0.012, 17.658, 14.258], [1.977, 19.093, 12.85], [1.98, 1.45, 12.846], [1.976, 4.411, 12.841], [1.976, 7.337, 12.855], [1.978, 10.298, 12.84], [1.974, 13.23, 12.85], [1.979, 16.17, 12.85], [0.0, 17.631, 11.378], [0.0, 0.0, 11.378], [0.0, 2.938, 11.378], [0.0, 5.877, 11.378], [0.0, 8.816, 11.378], [0.0, 11.754, 11.378], [0.0, 14.692, 11.378], [1.979, 16.162, 9.936], [1.979, 19.1, 9.936], [1.979, 1.469, 9.936], [1.979, 4.408, 9.936], [1.979, 7.346, 9.936], [1.979, 10.285, 9.936], [1.979, 13.223, 9.936], [0.0, 14.692, 8.448], [0.0, 17.631, 8.448], [0.0, 0.0, 8.448], [0.0, 2.938, 8.448], [0.0, 5.877, 8.448], [0.0, 8.816, 8.448], [0.0, 11.754, 8.448], [1.979, 13.223, 7.095], [1.979, 16.162, 7.095], [1.979, 19.1, 7.095], [1.979, 1.469, 7.095], [1.979, 4.408, 7.095], [1.979, 7.346, 7.095], [1.979, 10.285, 7.095]]}}, {"contact_thickness": "7 planes", "contact_strains": [0.0194, -0.0289], "area_A2": 81.43, "weight": 0.5, "values": {"electron_barrier_eV": null, "hole_barrier_eV": null, "work_function_of_slab_underside_eV": 4.142, "vacuum_level_change_on_adding_sheet_eV": 0.412, "rigid_work_of_separation_J_per_m2": 0.923, "spacing_between_outer_planes_A": 2.519}, "largest_force_eV_per_A": 0.009, "structure_from_learned_potential": {"cell_A": [[3.959, 0.0, 0.0], [0.0, 20.569, 0.0], [0.0, 0.0, 28.223]], "symbols": ["Te", "Pt", "Te", "Te", "Pt", "Te", "Te", "Pt", "Te", "Te", "Pt", "Te", "Te", "Pt", "Te", "Te", "Pt", "Te", "Ag", "Ag", "Ag", "Ag", "Ag", "Ag", "Ag", "Ag", "Ag", "Ag", "Ag", "Ag", "Ag", "Ag", "Ag", "Ag", "Ag", "Ag", "Ag", "Ag", "Ag", "Ag", "Ag", "Ag", "Ag", "Ag", "Ag", "Ag", "Ag", "Ag", "Ag", "Ag", "Ag", "Ag", "Ag", "Ag", "Ag", "Ag", "Ag", "Ag", "Ag", "Ag", "Ag", "Ag", "Ag", "Ag", "Ag", "Ag", "Ag"], "positions_A": [[2.672, 8.068, 21.223], [2.67, 10.349, 19.756], [4.63, 9.192, 18.36], [4.646, 11.52, 21.163], [4.66, 13.762, 19.666], [6.667, 12.579, 18.234], [2.683, 14.921, 21.082], [2.692, 17.183, 19.611], [4.654, 16.037, 18.186], [4.669, 18.328, 21.041], [4.645, 20.62, 19.627], [6.644, 19.482, 18.155], [2.666, 21.732, 21.096], [2.679, 24.07, 19.734], [4.647, 22.959, 18.303], [4.657, 25.192, 21.192], [4.649, 27.494, 19.781], [6.651, 26.363, 18.324], [-0.004, -0.005, 15.784], [0.002, 2.928, 15.714], [-0.002, 5.862, 15.787], [0.003, 8.817, 15.724], [-0.001, 11.763, 15.773], [-0.008, 14.692, 15.763], [-0.002, 17.644, 15.799], [1.974, 19.095, 14.333], [1.981, 1.452, 14.326], [1.978, 4.414, 14.33], [1.98, 7.335, 14.34], [1.978, 10.294, 14.33], [1.977, 13.229, 14.33], [1.979, 16.17, 14.328], [0.0, 17.631, 12.852], [0.0, 0.0, 12.852], [0.0, 2.938, 12.852], [0.0, 5.877, 12.852], [0.0, 8.816, 12.852], [0.0, 11.754, 12.852], [0.0, 14.692, 12.852], [1.979, 16.162, 11.353], [1.979, 19.1, 11.353], [1.979, 1.469, 11.353], [1.979, 4.408, 11.353], [1.979, 7.346, 11.353], [1.979, 10.285, 11.353], [1.979, 13.223, 11.353], [0.0, 14.692, 9.894], [0.0, 17.631, 9.894], [0.0, 0.0, 9.894], [0.0, 2.938, 9.894], [0.0, 5.877, 9.894], [0.0, 8.816, 9.894], [0.0, 11.754, 9.894], [1.979, 13.223, 8.364], [1.979, 16.162, 8.364], [1.979, 19.1, 8.364], [1.979, 1.469, 8.364], [1.979, 4.408, 8.364], [1.979, 7.346, 8.364], [1.979, 10.285, 8.364], [0.0, 11.754, 7.0], [0.0, 14.692, 7.0], [0.0, 17.631, 7.0], [0.0, 0.0, 7.0], [0.0, 2.938, 7.0], [0.0, 5.877, 7.0], [0.0, 8.816, 7.0]]}, "structure_after_dft": {"cell_A": [[3.959, 0.0, 0.0], [0.0, 20.569, 0.0], [0.0, 0.0, 28.223]], "symbols": ["Te", "Pt", "Te", "Te", "Pt", "Te", "Te", "Pt", "Te", "Te", "Pt", "Te", "Te", "Pt", "Te", "Te", "Pt", "Te", "Ag", "Ag", "Ag", "Ag", "Ag", "Ag", "Ag", "Ag", "Ag", "Ag", "Ag", "Ag", "Ag", "Ag", "Ag", "Ag", "Ag", "Ag", "Ag", "Ag", "Ag", "Ag", "Ag", "Ag", "Ag", "Ag", "Ag", "Ag", "Ag", "Ag", "Ag", "Ag", "Ag", "Ag", "Ag", "Ag", "Ag", "Ag", "Ag", "Ag", "Ag", "Ag", "Ag", "Ag", "Ag", "Ag", "Ag", "Ag", "Ag"], "positions_A": [[2.693, 8.056, 21.169], [2.697, 10.335, 19.709], [4.66, 9.17, 18.337], [4.676, 11.522, 21.084], [4.668, 13.757, 19.589], [6.672, 12.562, 18.195], [2.688, 14.918, 20.985], [2.71, 17.188, 19.549], [4.672, 16.048, 18.136], [4.689, 18.326, 20.971], [4.664, 20.622, 19.595], [6.662, 19.501, 18.133], [2.682, 21.718, 21.059], [2.702, 24.056, 19.716], [4.668, 22.96, 18.292], [4.682, 25.181, 21.157], [4.674, 27.48, 19.751], [6.674, 26.343, 18.321], [-0.004, -0.008, 15.734], [-0.002, 2.932, 15.679], [-0.01, 5.861, 15.74], [-0.008, 8.819, 15.686], [0.007, 11.758, 15.726], [-0.022, 14.686, 15.712], [0.008, 17.646, 15.737], [1.975, 19.09, 14.308], [1.98, 1.449, 14.306], [1.974, 4.411, 14.303], [1.976, 7.34, 14.314], [1.976, 10.298, 14.3], [1.974, 13.231, 14.305], [1.979, 16.167, 14.304], [0.0, 17.631, 12.846], [0.0, 0.0, 12.846], [0.0, 2.938, 12.846], [0.0, 5.877, 12.846], [0.0, 8.816, 12.846], [0.0, 11.754, 12.846], [0.0, 14.692, 12.846], [1.979, 16.162, 11.367], [1.979, 19.1, 11.367], [1.979, 1.469, 11.367], [1.979, 4.408, 11.367], [1.979, 7.346, 11.367], [1.979, 10.285, 11.367], [1.979, 13.223, 11.367], [0.0, 14.692, 9.93], [0.0, 17.631, 9.93], [0.0, 0.0, 9.93], [0.0, 2.938, 9.93], [0.0, 5.877, 9.93], [0.0, 8.816, 9.93], [0.0, 11.754, 9.93], [1.979, 13.223, 8.417], [1.979, 16.162, 8.417], [1.979, 19.1, 8.417], [1.979, 1.469, 8.417], [1.979, 4.408, 8.417], [1.979, 7.346, 8.417], [1.979, 10.285, 8.417], [0.0, 11.754, 7.062], [0.0, 14.692, 7.062], [0.0, 17.631, 7.062], [0.0, 0.0, 7.062], [0.0, 2.938, 7.062], [0.0, 5.877, 7.062], [0.0, 8.816, 7.062]]}}], "notes_on_the_results": {"why_null": "Values of electron_barrier_eV and hole_barrier_eV that aren't known to be sound are left out.", "notes": ["some of the sheet's atoms lie about a bond's length from the contact's, so mixed states may lie in its gap"]}, "run_times": ["starting structure from the learned potential PET-MAD, 2 runs (60 to 67 atoms): 35 to 38 s each on 16 vCPUs (AMD EPYC).", "r²SCAN+rVV10 relaxation in our DFT code, 2 runs (60 to 67 atoms): 529 to 910 s each on 16 vCPUs (AMD EPYC).", "r²SCAN+rVV10 single point in our DFT code, 2 runs (60 to 67 atoms): 222 to 917 s each on 16 vCPUs (AMD EPYC, Intel Xeon).", "r²SCAN+rVV10 single points on the whole and its two parts in our DFT code (60 atoms): 341 s on 16 vCPUs (Intel Xeon).", "r²SCAN+rVV10 single points on the whole and its two parts in our DFT code (67 atoms): 439 s on 16 vCPUs (AMD EPYC).", "single point in r²SCAN+rVV10, in our DFT code (42 atoms): 244 s on 8 vCPUs (Intel Xeon).", "single point in r²SCAN+rVV10, in our DFT code (49 atoms): 70 s on 16 vCPUs (AMD EPYC)."]}